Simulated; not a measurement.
{"formula": "As2Se3", "space_group": "P2_1/m", "property": "band gap under pressure", "method": {"name": "r²SCAN+rVV10, from cells of slightly less and more volume with the shape and atoms relaxed, at 0 K", "program": "dft", "known_error": "In our tests of r²SCAN on nine mostly stiff crystals without moments, the gap's dE/d ln V was on average 1.0 eV from the measured one and its dE/dP 7 meV per GPa, though a soft crystal's error per GPa can be many times that."}, "notes": ["Its molecules, chains or layers are only weakly bound to one another, so the modulus, and any slope per GPa, is rough."], "caution": "The crystal's structure or ground state is in some doubt; see the notes after the results.", "values": {"gap_slope_with_pressure_meV_per_GPa": -111, "gap_slope_with_log_volume_eV": 2.63, "least_direct_gap_slope_with_log_volume_eV": 3.56, "hydrostatic_bulk_modulus_GPa": 23.7}, "measured": ["Measured on As2Se3 (amorphous): bulk modulus 14 GPa (adiabatic).", "Measured on As2Se3 (amorphous): bulk modulus 14.038 GPa (298 K, isothermal, ultrasonic interferometry).", "Measured on As2Se3 (phase not stated): pressure slope of the gap -140 meV/GPa (single crystal, 298 K, optical gap, hydrostatic).", "Measured on As2Se3 (amorphous): pressure slope of the gap -76 meV/GPa (298 K, optical gap, hydrostatic)."], "structure": {"cell": {"a": 6.52, "b": 15.192, "c": 9.899, "beta": 102.83}, "sites": [["As", "2e", 0.3797, 0.25, 0.2232], ["As", "2e", 0.5867, 0.25, 0.8049], ["As", "4f", 0.0931, 0.1317, 0.8226], ["As", "4f", 0.1026, 0.6186, 0.7974], ["As", "4f", 0.4092, 0.5146, 0.1784], ["Se", "2a", 0, 0, 0], ["Se", "2e", 0.192, 0.25, 0.6608], ["Se", "2e", 0.7517, 0.25, 0.3488], ["Se", "2e", 0.981, 0.25, 0.9773], ["Se", "4f", 0.2139, 0.5025, 0.6602], ["Se", "4f", 0.2576, 0.1275, 0.3503], ["Se", "4f", 0.3054, 0.6229, 0.3409], ["Se", "4f", 0.484, 0.1262, 0.9794]], "relaxed_in": "r²SCAN+rVV10", "starting_structure": "a guess, made by putting other elements into another crystal's structure, and relaxing or resizing it with learned potentials"}, "ground_state": {"method": "r²SCAN+rVV10", "program": "dft", "energy_above_hull_meV_per_atom": 29, "band_gap_eV": 0.73, "magnetic_order": "none"}, "notes_on_the_results": {"notes": ["With 2% less and more volume (steps of 0.02 in ln V), and the shape and atoms relaxed, the pressure changes by +0.51 and −0.44 GPa, which is a bulk modulus of 23.7 GPa. Each 1% of volume changes a by 0.08%, b by 0.16% and c by 0.72%, and the angles too.", "The r²SCAN+rVV10 gap changes by −54 meV when squeezed and by +52 meV when stretched, so dE/d ln V is 2.63 eV and dE/dP is −110.9 meV per GPa.", "The least direct gap changes by −74 meV when squeezed and by +68 meV when stretched, so its dE/d ln V is 3.56 eV and its dE/dP is −150.2 meV per GPa.", "The remaining notes are on the crystal's structure and ground state.", "The crystal lies 29 meV per atom above another structure of this formula, a measured one (COD 9011471) in space group P2_1/c.", "At its size, the gap in r²SCAN+rVV10 is typically 20 to 40% too narrow, by our tests, and can be under half the real one."]}, "run_times": {"this_property": ["r²SCAN+rVV10 relaxation in a fixed cell, 7 runs (40 atoms, 40 k-points): from 78 s (4 steps) to 3.1 min (7 steps) on 16 vCPUs (AMD EPYC), summing to 14 min.", "r²SCAN+rVV10 single point with band energies, 3 runs (40 atoms, 24 k-points, bands at 23 k-points): 33 to 45 s each on 16 vCPUs (AMD EPYC), summing to 1.9 min.", "Together these used 4.3 vCPU-hours."]}}